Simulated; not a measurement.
{"formula": "NbIrSn", "space_group": "F-43m", "property": "band gap", "method": {"name": "HSE06, without phonons or spin–orbit coupling, but for the values that name the coupling", "program": "dft", "known_error": "In our tests on nine compounds of Pd, Pt or Ir without moments, none an oxide, fluoride or chloride, HSE06 missed the measured gap by 0.3 eV on average, either way."}, "notes": ["In our tests on eight semiconductors of Ru or Ir, HSE06's gaps were 0.3 eV wider than measured on average, and r²SCAN's were the nearer in six.", "The change that spin–orbit coupling makes to the gap is from HSE06 made self-consistent with it."], "values": {"band_gap_eV": 1.29, "gap_type": "indirect", "valence_top_at": "L", "conduction_bottom_at": "X", "least_direct_gap_eV": 1.81, "least_direct_gap_at": "X", "band_gap_with_spin_orbit_eV": 1.24, "least_direct_gap_with_spin_orbit_eV": 1.79}, "structure": {"cell": {"a": 6.202}, "sites": [["Nb", "4a", 0, 0, 0], ["Ir", "4c", 0.25, 0.25, 0.25], ["Sn", "4b", 0.5, 0.5, 0.5]], "relaxed_in": "r²SCAN", "starting_structure": "a calculated one from the Alexandria database"}, "ground_state": {"method": "r²SCAN", "program": "dft", "energy_above_hull_meV_per_atom": 0, "band_gap_eV": 0.87, "band_gap_with_spin_orbit_eV": 0.82, "magnetic_order": "none"}, "run_times": {"this_property": ["HSE06 single point with band energies (3 atoms, 6×6×6 k-mesh, bands at 1 k-point): 12 s on 16 vCPUs (AMD EPYC).", "HSE06 single point (3 atoms, 4×4×4 k-mesh): 4 s on 16 vCPUs (AMD EPYC).", "HSE06+SOC single point (3 atoms, 4×4×4 k-mesh): 14 s on 16 vCPUs (AMD EPYC).", "Together these used 8.0 vCPU-minutes."]}}